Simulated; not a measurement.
{"formula": "BaSrLaWO6", "space_group": "P222", "property": "Bader charges", "method": {"name": "r²SCAN+U (U = 3 eV on W), with Bader's analysis of the density", "program": "our DFT code", "known_error": "In our tests on over 100 crystals, our DFT code's and VASP's mean charges of an element differed by 0.01 e in the median, and by about 0.3 e at most, in perchlorates, where our DFT code's match a calculation with all the electrons."}, "notes": ["A Bader charge is not an oxidation state: in a salt it's usually smaller, and in an alloy it also counts how the atoms share the space.", "Our own script averages the atoms' charges, and gives any maximum of the density on a bond between two like atoms of a non-metal or metalloid to those atoms.", "The values leave out spin–orbit coupling.", "The remaining notes are on the crystal's structure and ground state.", "The gap in r²SCAN+U may be too narrow, but a U on Mo or W can also open a gap in a crystal that is really a metal.", "The magnetic orders were compared without spin–orbit coupling, which is strong on W, and can change which is lowest.", "r²SCAN+U can choose the wrong magnetic order, or give one to a crystal that really has none.", "A U can give moments to a compound with one d electron that really has none, as it does the metal SrVO₃, and VO₂, whose ions really pair."], "caution": "The crystal's structure or ground state is in some doubt; see the notes after the results.", "structure": {"cell": {"a": 8.427, "b": 8.542, "c": 8.667}, "sites": [["Ba", "1a", 0, 0, 0], ["Ba", "1b", 0.5, 0, 0], ["Ba", "1c", 0, 0.5, 0], ["Ba", "1h", 0.5, 0.5, 0.5], ["Sr", "1d", 0, 0, 0.5], ["Sr", "1e", 0.5, 0.5, 0], ["Sr", "1f", 0.5, 0, 0.5], ["Sr", "1g", 0, 0.5, 0.5], ["La", "4u", 0.251, 0.2505, 0.2516], ["W", "4u", 0.2495, 0.2517, 0.7461], ["O", "4u", 0.0273, 0.302, 0.7625], ["O", "4u", 0.2246, 0.2859, 0.5171], ["O", "4u", 0.2008, 0.0211, 0.7206], ["O", "4u", 0.2669, 0.2253, 0.9775], ["O", "4u", 0.3041, 0.4782, 0.7773], ["O", "4u", 0.4708, 0.1965, 0.7187]], "relaxed_in": "r²SCAN+U (U = 3 eV on W)", "starting_structure": "a calculated one from the Materials Project"}, "values": {"mean_charges_e": {"Ba": 1.58, "Sr": 1.64, "La": 2.08, "W": 2.87, "O": -1.36}, "mean_basin_volumes_Å3": {"Ba": 23.5, "Sr": 17.6, "La": 17.8, "W": 9.7, "O": 14.6}}, "ground_state": {"method": "r²SCAN+U", "program": "our DFT code", "energy_above_hull_meV_per_atom": 88, "magnetic_order": "antiferromagnetic", "kind_of_order_is_decided_in_this_method": false}, "notes_on_the_results": {"notes": ["The remaining notes are on the crystal's structure and ground state.", "Started from a learned potential's guess instead, DFT relaxes the crystal into another form, with space group P1 and 15.58 Å³ per atom, which is 9 meV per atom lower.", "Another structure of this formula, one from the Materials Project in space group P-1, lies 11 meV per atom below the crystal.", "The lowest calculated mixture of competing phases rests on the fitted energy of W, with which that metal's compounds are usually off by 0.1 eV for each of its atoms, and seldom by over 0.3. Alloys and other metal-rich compounds of W are left out in r²SCAN+U, and one of them might lower the mixture."]}, "run_times": {"this_property": ["Our DFT code, r²SCAN+U single point with Bader charges (40 atoms, 72 k-points, spin-polarised): 3.6 min on 16 vCPUs (Intel Xeon)."]}}